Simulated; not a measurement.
{"film": "amorphous Zr₂Al₂O₇", "guest": "Rb", "method": "Plane-wave PAW DFT in our DFT code, at Γ, in fixed periodic cells with one added atom of the guest. Many starts were proposed by a learned potential, and r²SCAN found every structure here, with a cutoff of 330 eV, coarse grids and a held total spin. Energies are single points at those structures, with a free spin and the program's search for lower electronic states, in r²SCAN, r²SCAN+rVV10 and PBEsol at 570 eV, and in HSE06 and DD-PBE0 at 510 eV. (The cutoffs are smooth, and the program's warnings quote their upper ends, 10% higher.) Another method may prefer another site, spin or path than r²SCAN's. DD-PBE0 is PBE0 with 1/ε∞ of exact exchange, here 0.26. A full shell with a wide gap was tested for a magnetic state only in r²SCAN. There is no spin–orbit coupling, and no thermal or zero-point term. A cell's highest filled and lowest empty Kohn–Sham levels are given where they lie at the guest, shifted for its images, which can put them outside the gap.", "cells": "The film is modelled by 6 periodic cells, with no surface, which were chosen from 8 for a low energy and a wide gap. First the learned potential PET-MAD-S 1.6 quenched them from the melt at a median rate of about 60 K/ps, with springs to keep hot anions from pairing. r²SCAN, in an earlier build of our DFT code, then aged each by keeping whichever of over 100 local disturbances lowered it, and r²SCAN+rVV10 relaxed it to zero stress. This record uses 2 of them.", "check_against_measurements": "We found no measured energy of solution or charge level to check these against. Ten ions' bonds in silica, two silicate glasses and As₂Se₃ were a mean of 3.7% from those in X-ray absorption, and mostly too long, which missed our mark of 3%. The measured ions have compensating charges nearby, which these lack, and six are in a glass of another composition.", "known_errors": "Cells scatter by a median 0.14 eV, and in 10 trials another seed's first search moved the stablest energy by a mean of 0.15 eV (each about 6% of a typical one), and at worst by 0.65 eV. In cells four times as large, 9 energies at charge +1 moved by a mean of 0.02 eV (about 1%), 16 at +2 by 0.10 eV (2%), and 10 at higher charges by 0.25 eV (5%), and at worst by 0.53 eV. About a tenth of charged sites have a potential that is centred away from the guest, and can be further off. VASP's r²SCAN, at the same structures, differed from 21 energies of solution by a mean of 0.04 eV (1.5%). A search twice as hard found a site over 0.1 eV lower for 16 of 81 charges, and ended that much higher for 3. Real films have rarer and deeper sites, and other defects, than a few small cells do, and their density may differ.", "film_alone": {"atoms_in_a_cell": {"Al": 20, "O": 70, "Zr": 20}, "density_g_per_cm3": 4.74, "r²SCAN_permittivity_at_Γ_as_a_median_of_three_cells": {"static": 15.85, "optical": 3.91}, "gap_at_Γ_eV": {"r²SCAN": 4.27, "r²SCAN+rVV10": 4.26, "PBEsol": 3.74, "HSE06": 5.4, "DD-PBE0": 6.26}}, "definitions": "An energy of solution is that of moving one atom from its own crystal (bcc Rb, relaxed in each semilocal method on a dense mesh), or from the vacuum, to the lowest site found in a cell. Any electrons go to or from the middle of that method's gap. A real contact sets another Fermi level, and each eV higher adds the charge × 1 eV, so a negative energy needn't mean that the metal dissolves. A charge is the whole cell's, and needn't be the guest's oxidation state. Its images are corrected by Kumagai and Oba's scheme. Charges from 0 to +1 were tried. A learned potential relaxed over 100 starts in a cell, in its voids and its bonds, and at each charge r²SCAN relaxed the lowest few and some others. The guest replaces no atom, so a slow reaction with the film could end lower. A charge has values only if r²SCAN leaves no loose electron, hole or spin in the film in at least half of the cells, though the film's own bonds may take up or give a pair of electrons. A level under 0 or over the gap lies in a band. Two of the film's atoms count as bonded up to 0.33 Å over their covalent radii's sum, unless both are Si, Ge, B or P and they share two or more N, O or C neighbours. A bond is listed as broken or made only if their distance also changes by over 0.5 Å, and a metal's contacts with metals, Si or Ge aren't listed.", "stablest_charge_at_mid-gap": {"r²SCAN": "+1", "r²SCAN+rVV10": "+1", "PBEsol": "+1", "HSE06": "+1", "DD-PBE0": "+1"}, "its_mean_energy_of_solution_eV": {"from_its_crystal": {"r²SCAN+rVV10": -0.6, "PBEsol": -0.43}, "from_the_free_atom": {"r²SCAN+rVV10": -1.43, "PBEsol": -1.26, "HSE06": -1.08, "DD-PBE0": -1.14}}, "references'_moments_μB": {"the_free_atom": 1.0}, "methods_agree_on": {"the_sign_from_its_crystal": true, "the_sign_from_the_free_atom": true}, "by_charge": {"+1": {"mean_from_its_crystal_eV": {"r²SCAN+rVV10": -0.6, "PBEsol": -0.43}, "mean_from_the_free_atom_eV": {"r²SCAN+rVV10": -1.43, "PBEsol": -1.26, "HSE06": -1.08, "DD-PBE0": -1.14}, "r²SCAN_lowest_sites": {"cell 1": {"from_its_crystal_eV": 0.16, "charge_correction_in_that_eV": 0.15, "film's_bonds_changed": {"broken": {"Al–O": 2, "Zr–O": 13}, "made": {"Al–O": 6, "Zr–O": 11}}, "neighbours_Å": "O 2.56, O 2.59, O 2.61, O 2.71, O 2.74, O 2.80, O 2.82, O 3.02, O 3.10, O 3.12", "guest's_Bader_charge_e": 0.8, "cell's_moment_μB": 0, "atoms_within_3.6_Å_of_the_guest_xyz": "O 0.17 -2.11 -1.44; O 1.46 0.66 2.03; O -1.01 2.40 0.17; O 2.65 -0.40 -0.34; O -2.69 -0.44 0.26; O -1.56 0.72 2.21; O 1.38 -1.95 1.50; Al 2.44 -0.65 1.41; O 1.00 2.01 -2.02; Al -0.61 -1.13 -2.78; O -1.34 0.58 -2.74; O -1.08 -2.69 1.17; Al 2.11 -1.77 -1.66; Zr -1.05 2.42 -1.84; O 1.30 -0.57 -2.98; Zr -2.17 -1.29 2.16; Zr -2.90 1.63 0.79; Al 1.94 2.31 1.68"}, "cell 2": {"charge_correction_in_that_eV": 0.1, "film's_bonds_changed": {"broken": {"Al–O": 3, "Zr–O": 5}, "made": {"Al–O": 5, "Zr–O": 4}}, "neighbours_Å": "O 2.57, O 2.64, O 2.67, O 2.72, O 2.73, O 2.82, O 2.91, O 3.02, O 3.02, Zr 3.02", "guest's_Bader_charge_e": 0.82, "cell's_moment_μB": 0}}}}, "charges_with_no_value": {"0": "In r²SCAN an electron lies in the film, away from the guest, in most or all of the cells."}, "run_times": ["the guest's starting places, by geometry alone, 2 runs: 6 to 11 s each on 4 vCPUs (AMD EPYC 9755).", "relaxations with a learned potential, and not DFT, 8 runs (111 atoms): 8 to 29 s each on one shared H100.", "relaxations at each charge, in r²SCAN at the searches' cutoff, in our DFT code, 2 runs (111 atoms): 53 to 55 s each on one H100.", "single points in r²SCAN, then r²SCAN+rVV10, then PBEsol, with the search for lower states, in our DFT code, 4 runs (110 to 111 atoms): 90 to 128 s each on 8 vCPUs (AMD EPYC, AMD EPYC 9755).", "single points in HSE06, then DD-PBE0, with the search for lower states, in our DFT code, 2 runs (110 atoms): 14 to 20 s each on one H200.", "relaxations at each charge, in r²SCAN at the searches' cutoff, in our DFT code: 2 s on 4 vCPUs (AMD EPYC 9755).", "single points in HSE06, then DD-PBE0, with the search for lower states, in our DFT code, 2 runs (111 atoms): 17 s each on one H100.", "relaxations of the film with the guest taken out, in r²SCAN at the searches' cutoff, in our DFT code, 2 runs (110 atoms): 63 to 196 s each on 4 vCPUs (AMD EPYC 9755).", "single points in r²SCAN, with the search for lower states, in our DFT code, 2 runs (110 atoms): 64 to 73 s each on 8 vCPUs (AMD EPYC 9755).", "the free atom in r²SCAN, in our DFT code (1 atoms): 24 s on 8 vCPUs (AMD EPYC).", "the free atom in r²SCAN+rVV10, in our DFT code (1 atoms): 31 s on 8 vCPUs (AMD EPYC).", "the free atom in PBEsol, in our DFT code (1 atoms): 10 s on 8 vCPUs (AMD EPYC).", "the free atom in HSE06, in our DFT code (1 atoms): 27 s on 8 vCPUs (AMD EPYC).", "the free atom in DD-PBE0, in our DFT code (1 atoms): 57 s on 8 vCPUs (AMD EPYC 9755).", "the guest's own crystal, relaxed in r²SCAN, in our DFT code (1 atoms): 12 s on 8 vCPUs (AMD EPYC).", "the guest's own crystal, relaxed in r²SCAN+rVV10, in our DFT code (1 atoms): 15 s on 8 vCPUs (AMD EPYC).", "the guest's own crystal, relaxed in PBEsol, in our DFT code (1 atoms): 9 s on 8 vCPUs (AMD EPYC)."]}